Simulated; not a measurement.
{"material": "amorphous SiO₂/largely crystalline HfO₂ with an oxide layer of 75% Ba and 25% Yb", "family": "dipole layers between amorphous silica and largely crystalline hafnia", "design": {"dopant": "Yb", "codopant": "Ba", "share": 75}, "added_cations_1e14_per_cm2": {"Ba": 5.44, "Yb": 1.81}, "method": "Learned potentials made this structure. NEP89 quenched the two films, and PET-MAD relaxed them, and then, with every mass set to 25 u, melted the middle of the stack at 5000 K, held it at 3200 K for 4.5 ps, cooled it to 1400 K in 9 ps and then to 100 K, and relaxed it. r²SCAN in VASP at 420 eV (PAW, Γ point, dipole correction) then relaxed it for up to 12 steps, towards 0.12 eV/Å. Atoms tagged 0 stayed where the potentials put them, and those tagged 2 moved as one body. A threshold shift is the vacuum step of a blank, which is the same stack with a layer of HfO₂, less this stack's. The learned potential is poor for open 4f shells, so it melted Lu in place of Yb, and only the DFT relaxation tells the two apart. There Yb is trivalent, with its 4f electrons held in the core, so their levels are left out of the gap. Our DFT code has no PAW file of Eu, Gd or Yb with 4f in the core, so VASP calculated these cells. The undoped ones are our DFT code's.", "check_against_measurements": "This method missed its check: for six elements, differences between mean shifts were 0.32 V off, where 0.25 was allowed and predicting no change gives 0.44. That supports a large change's direction, and not its size. The other quantities are unchecked. No measured shift was compared for Ba. No measured shift was compared for Yb.", "limits": "There is no silicon channel, gate metal or fixed charge, and the layer was put at the interface by hand. The potentials have no explicit long-range electrostatics. PET-MAD's energies favour large dipoles more than r²SCAN's do, so it probably exaggerates differences between layers. The slab's free faces can set its gap. The melt's height is fixed by an assumed volume for each oxide, which the added thickness mostly repeats.", "note": "This is one small glass. Its step scatters from glass to glass by 0.6 to 1.2 V, depending on the layer, so only the mean of many is a prediction. A state's shares are of its weight inside VASP's PAW spheres, and another division would give other shares.", "zero_of_the_shifts": "The blank only adds HfO₂ to HfO₂, which should shift nothing, yet its vacuum step lies 0.26 ± 0.05 V from that of the stack with no layer, for an unknown cause. So the zero of these shifts is unsure by about that much, and those from the blank were mostly more negative than the measured ones.", "threshold_shift_of_all_cells_V": {"mean": -1.179, "standard_error": 0.086, "cells": 127, "mean_from_the_stack_with_no_layer": -0.911}, "r2SCAN": {"vacuum_step_hafnia_less_silica_eV": -0.705, "slab_gap_eV": 3.916, "highest_filled_state_shares": {"O": 0.92, "Si": 0.0, "Hf": 0.03, "Ba": 0.04, "Yb": 0.02}, "lowest_empty_state_shares": {"O": 0.42, "Si": 0.32, "Hf": 0.01, "Ba": 0.01, "Yb": 0.23}, "threshold_shift_V": -0.975, "largest_force_left_eV_per_angstrom": 0.104, "dopants": {"Ba": {"effective_coordination_number": 5.41, "oxygen_bond_angstrom": 2.694, "share_of_its_oxygens_on_Si": 0.44, "share_of_its_oxygens_on_Hf": 0.52}, "Yb": {"effective_coordination_number": 5.06, "oxygen_bond_angstrom": 2.229, "share_of_its_oxygens_on_Si": 0.73, "share_of_its_oxygens_on_Hf": 0.18}}, "Si_O_Si_bridges": 43, "oxygens_on_one_Si": 10, "O_O_bonds": 0}, "structure_from_the_learned_potentials": {"cell_angstrom": [10.5, 10.5, 30.0], "elements": "O O Si O O Si O Si Si O O O Si O O O O O O O O O O Si O O O O O Si Si O Si Si O O O O Si O O O O Si Si O Si Si Si O O Si Si O Si O O O Si O O O Si O Si O O Si O O O Si O O Hf O O O Hf O Hf O O O O O O Hf O O Hf O O O O O Hf O Hf O Hf O Hf O Hf Hf O Hf Hf Hf O Hf O O Hf O O Hf O Hf O Hf O O O O O O O O Hf Hf O Hf O O O O Hf O Hf O O O O Ba O O O Ba Yb O Ba O Ba O Ba Yb O Ba O", "tags": "10111001000001111011110001100110010111100010001010000010110100100001101012122121121112211211112112221122221222212121212211221221111211122221121211111111111111111", "positions_angstrom": [[5.894, 7.678, 14.333], [4.267, 9.809, 8.976], [0.647, 10.493, 14.164], [1.447, 3.092, 14.201], [9.782, 0.638, 13.432], [1.011, 0.326, 6.929], [6.202, 9.382, 7.056], [8.465, 0.549, 12.442], [4.406, 6.244, 7.397], [1.91, 1.123, 5.827], [3.037, 5.492, 7.788], [6.726, 3.792, 5.368], [10.164, 8.204, 6.816], [0.974, 6.186, 10.19], [6.113, 5.37, 13.027], [0.71, 0.637, 15.671], [9.663, 4.142, 10.74], [7.624, 4.59, 7.786], [2.041, 0.359, 13.327], [6.949, 7.607, 11.728], [0.755, 8.923, 14.235], [2.352, 0.073, 10.7], [8.337, 10.475, 8.046], [10.288, 6.881, 9.357], [7.386, 8.302, 9.094], [1.663, 3.835, 9.47], [8.618, 9.698, 11.578], [5.408, 3.419, 7.65], [9.9, 5.67, 8.351], [2.663, 9.577, 9.451], [5.881, 7.006, 12.882], [10.489, 1.35, 7.634], [3.357, 1.663, 6.354], [0.771, 4.636, 10.573], [8.288, 2.269, 6.714], [1.346, 4.544, 12.072], [3.686, 4.301, 13.442], [2.762, 2.404, 11.92], [8.572, 8.027, 11.787], [9.252, 4.658, 5.864], [2.946, 2.609, 7.635], [0.332, 9.541, 6.203], [2.917, 8.068, 9.838], [2.288, 4.052, 7.963], [7.985, 3.82, 6.396], [8.599, 2.178, 9.35], [8.354, 3.182, 10.534], [4.647, 9.438, 7.435], [2.901, 0.812, 12.014], [0.233, 6.815, 6.181], [1.908, 10.267, 8.153], [6.268, 4.406, 8.639], [8.918, 1.454, 7.952], [4.84, 5.424, 6.032], [5.535, 1.133, 13.308], [10.433, 8.205, 8.43], [5.608, 4.01, 15.263], [6.888, 3.938, 10.119], [7.622, 9.087, 7.709], [9.285, 7.281, 10.555], [4.16, 0.255, 6.582], [5.475, 5.844, 8.606], [5.295, 4.112, 13.702], [4.175, 7.852, 7.188], [10.364, 5.351, 6.819], [8.543, 8.26, 6.656], [1.026, 4.237, 6.962], [2.302, 3.586, 12.96], [4.495, 0.426, 12.212], [4.233, 2.712, 5.438], [8.361, 2.11, 11.811], [5.255, 3.833, 6.053], [8.309, 6.568, 18.479], [6.687, 0.888, 24.572], [6.727, 2.719, 20.504], [6.69, 4.387, 24.582], [1.436, 0.886, 24.572], [3.672, 7.779, 17.279], [2.731, 9.628, 24.203], [0.504, 9.739, 18.788], [7.208, 6.338, 20.216], [9.457, 2.635, 22.813], [5.531, 0.857, 21.023], [0.197, 0.854, 21.05], [2.567, 4.062, 20.228], [9.128, 7.887, 24.624], [6.735, 6.134, 22.62], [2.134, 6.51, 17.145], [5.219, 2.707, 19.057], [6.732, 9.637, 22.615], [1.461, 5.936, 20.516], [9.171, 5.41, 15.583], [1.917, 6.348, 15.24], [5.739, 7.863, 20.89], [6.736, 2.644, 22.618], [0.627, 7.874, 20.848], [1.132, 2.575, 20.412], [1.484, 6.132, 22.62], [2.734, 2.631, 24.206], [6.688, 7.888, 24.574], [7.077, 9.812, 20.515], [7.808, 4.352, 20.065], [7.983, 9.634, 24.199], [4.204, 9.63, 22.813], [0.07, 0.885, 23.099], [7.984, 2.633, 24.203], [8.807, 1.922, 16.687], [7.984, 6.134, 24.205], [2.732, 6.129, 24.208], [0.069, 7.884, 23.099], [3.877, 7.881, 24.63], [4.275, 0.7, 19.315], [3.882, 4.38, 24.632], [8.304, 8.25, 20.289], [5.318, 7.882, 23.102], [5.814, 9.639, 18.917], [4.206, 6.132, 22.82], [10.151, 0.681, 17.388], [1.435, 7.881, 24.575], [0.072, 4.385, 23.103], [3.283, 6.496, 19.852], [1.455, 9.805, 20.504], [9.128, 0.882, 24.624], [9.455, 9.636, 22.807], [0.166, 4.368, 20.957], [3.876, 0.876, 24.626], [1.486, 2.641, 22.619], [3.311, 9.335, 19.853], [3.232, 4.832, 17.563], [2.59, 1.188, 20.24], [4.536, 7.932, 19.138], [5.323, 4.384, 23.106], [8.803, 9.585, 17.499], [4.255, 4.592, 19.322], [0.288, 7.686, 16.841], [4.208, 2.634, 22.819], [1.482, 9.632, 22.616], [9.131, 4.382, 24.626], [5.317, 0.882, 23.1], [0.482, 2.196, 18.539], [9.72, 8.069, 18.482], [1.439, 4.384, 24.581], [7.834, 1.096, 19.945], [9.456, 6.134, 22.816], [5.741, 2.715, 12.95], [3.464, 8.663, 14.532], [4.908, 0.831, 14.733], [9.097, 7.519, 13.191], [4.553, 7.382, 12.042], [6.758, 6.14, 16.189], [5.28, 7.93, 10.123], [5.415, 4.406, 21.026], [6.627, 0.443, 16.621], [7.057, 0.47, 13.271], [9.415, 4.244, 18.009], [0.712, 6.126, 18.7], [3.226, 2.646, 16.052], [10.397, 7.029, 14.837], [4.061, 0.727, 17.442], [9.402, 3.306, 14.328], [5.693, 6.142, 18.841]]}, "structure_after_r2SCAN": {"cell_angstrom": [10.5, 10.5, 30.0], "elements": "O O Si O O Si O Si Si O O O Si O O O O O O O O O O Si O O O O O Si Si O Si Si O O O O Si O O O O Si Si O Si Si Si O O Si Si O Si O O O Si O O O Si O Si O O Si O O O Si O O Hf O O O Hf O Hf O O O O O O Hf O O Hf O O O O O Hf O Hf O Hf O Hf O Hf Hf O Hf Hf Hf O Hf O O Hf O O Hf O Hf O Hf O O O O O O O O Hf Hf O Hf O O O O Hf O Hf O O O O Ba O O O Ba Yb O Ba O Ba O Ba Yb O Ba O", "tags": "10111001000001111011110001100110010111100010001010000010110100100001101012122121121112211211112112221122221222212121212211221221111211122221121211111111111111111", "positions_angstrom": [[5.918, 7.673, 14.312], [4.267, 9.809, 8.976], [0.637, 10.614, 14.185], [1.48, 3.196, 14.205], [9.756, 0.715, 13.45], [1.011, 0.326, 6.929], [6.202, 9.382, 7.056], [8.462, 0.598, 12.441], [4.406, 6.244, 7.397], [1.91, 1.123, 5.827], [3.037, 5.492, 7.788], [6.726, 3.792, 5.368], [10.164, 8.204, 6.816], [0.993, 6.202, 10.164], [6.16, 5.388, 12.927], [0.672, 0.806, 15.667], [9.688, 4.151, 10.719], [7.624, 4.59, 7.786], [2.005, 0.468, 13.305], [6.969, 7.668, 11.715], [0.758, 9.046, 14.263], [2.345, 0.153, 10.68], [8.337, 10.475, 8.046], [10.288, 6.881, 9.357], [7.386, 8.302, 9.094], [1.679, 3.841, 9.472], [8.641, 9.757, 11.558], [5.408, 3.419, 7.65], [9.9, 5.67, 8.351], [2.66, 9.619, 9.467], [5.921, 7.022, 12.857], [10.489, 1.35, 7.634], [3.357, 1.663, 6.354], [0.789, 4.653, 10.567], [8.288, 2.269, 6.714], [1.377, 4.609, 12.06], [3.732, 4.37, 13.429], [2.788, 2.483, 11.905], [8.592, 8.09, 11.774], [9.252, 4.658, 5.864], [2.946, 2.609, 7.635], [0.332, 9.541, 6.203], [2.901, 8.113, 9.881], [2.288, 4.052, 7.963], [7.985, 3.82, 6.396], [8.599, 2.178, 9.35], [8.367, 3.199, 10.526], [4.647, 9.438, 7.435], [2.888, 0.888, 12.004], [0.233, 6.815, 6.181], [1.908, 10.267, 8.153], [6.268, 4.406, 8.639], [8.918, 1.454, 7.952], [4.84, 5.424, 6.032], [5.52, 1.173, 13.281], [10.433, 8.205, 8.43], [5.703, 4.052, 15.194], [6.895, 3.945, 10.109], [7.622, 9.087, 7.709], [9.3, 7.308, 10.557], [4.16, 0.255, 6.582], [5.475, 5.844, 8.606], [5.347, 4.146, 13.638], [4.175, 7.852, 7.188], [10.364, 5.351, 6.819], [8.543, 8.26, 6.656], [1.026, 4.237, 6.962], [2.336, 3.663, 12.955], [4.472, 0.454, 12.195], [4.233, 2.712, 5.438], [8.368, 2.15, 11.807], [5.255, 3.833, 6.053], [8.329, 6.864, 18.499], [6.719, 1.221, 24.543], [6.74, 3.04, 20.49], [6.722, 4.72, 24.552], [1.468, 1.219, 24.543], [3.687, 8.065, 17.269], [2.764, 9.961, 24.174], [0.543, 10.015, 18.772], [7.211, 6.651, 20.212], [9.489, 2.969, 22.784], [5.549, 1.185, 21.004], [0.231, 1.177, 21.03], [2.586, 4.384, 20.202], [9.161, 8.221, 24.595], [6.767, 6.467, 22.591], [2.157, 6.794, 17.177], [5.239, 3.041, 19.059], [6.764, 9.97, 22.586], [1.499, 6.248, 20.518], [9.181, 5.542, 15.597], [1.939, 6.55, 15.282], [5.75, 8.19, 20.869], [6.768, 2.977, 22.589], [0.644, 8.196, 20.829], [1.168, 2.889, 20.397], [1.516, 6.465, 22.591], [2.766, 2.964, 24.177], [6.72, 8.222, 24.544], [7.087, 10.125, 20.497], [7.808, 4.668, 20.054], [8.015, 9.967, 24.169], [4.236, 9.963, 22.784], [0.102, 1.218, 23.069], [8.016, 2.967, 24.173], [8.846, 2.186, 16.687], [8.016, 6.468, 24.176], [2.765, 6.462, 24.178], [0.101, 8.218, 23.07], [3.909, 8.215, 24.601], [4.291, 0.996, 19.328], [3.914, 4.713, 24.603], [8.304, 8.569, 20.285], [5.35, 8.215, 23.073], [5.821, 9.948, 18.905], [4.238, 6.465, 22.79], [10.177, 0.943, 17.402], [1.468, 8.214, 24.546], [0.105, 4.718, 23.074], [3.307, 6.815, 19.837], [1.48, 10.127, 20.488], [9.16, 1.215, 24.594], [9.487, 9.969, 22.778], [0.204, 4.685, 20.94], [3.908, 1.21, 24.596], [1.518, 2.974, 22.59], [3.324, 9.648, 19.818], [3.282, 5.135, 17.564], [2.607, 1.496, 20.224], [4.55, 8.245, 19.115], [5.355, 4.717, 23.077], [8.824, 9.887, 17.543], [4.278, 4.914, 19.328], [0.242, 7.897, 16.841], [4.241, 2.967, 22.79], [1.514, 9.966, 22.587], [9.164, 4.716, 24.597], [5.35, 1.215, 23.071], [0.524, 2.471, 18.531], [9.744, 8.354, 18.506], [1.471, 4.717, 24.551], [7.835, 1.416, 19.949], [9.488, 6.468, 22.787], [5.73, 2.744, 12.869], [3.472, 8.718, 14.415], [4.894, 0.916, 14.711], [9.11, 7.61, 13.189], [4.585, 7.398, 12.02], [6.749, 6.228, 16.22], [5.29, 7.969, 10.134], [5.438, 4.748, 21.011], [6.632, 0.757, 16.643], [7.031, 0.496, 13.225], [9.467, 4.538, 18.04], [0.75, 6.43, 18.716], [3.269, 2.923, 16.069], [10.404, 7.164, 14.862], [4.098, 1.07, 17.462], [9.425, 3.422, 14.342], [5.707, 6.459, 18.83]]}, "run_times": ["melt and quench of 2 cells with the learned potential PET-MAD, 64 runs (161 atoms): 2,278 to 5,481 s each on 4 vCPUs (AMD EPYC, Intel Xeon).", "r²SCAN relaxation in VASP, 127 runs (161 atoms): 1,347 to 9,140 s each on 16 vCPUs (AMD EPYC, Intel Xeon).", "HSE06 single point in VASP, 4 runs (161 atoms): 1,898 to 2,344 s each on 16 vCPUs (AMD EPYC)."]}